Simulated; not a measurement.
{"formula": "BaMg2Bi2", "space_group": "P-3m1", "property": "Seebeck coefficient against doping and temperature", "of": {"carriers": "electrons"}, "method": {"name": "Boltzmann equation at a constant relaxation time, on r²SCAN's bands with spin–orbit coupling and without rVV10", "program": "The DFT code and BoltzTraP2 26.3.1", "known_error": "In our tests on 18 doped crystals with gaps under 1 eV in r²SCAN, it missed 76 measured coefficients by 24 μV/K in the median, and nine in ten by under 100. Our checks add no k-points between the lines that a note describes, so a value can occasionally be off by several times what they show, above all where many bands cross near an edge, as in a supercell."}, "notes": ["Each mass is that of one parabolic band with as many electrons and the same conductivity or Seebeck coefficient. Those are of the electrons alone, and count the undoped crystal's own among them.", "The values without an axis are for grains of all orientations side by side.", "While one sign of carrier conducts, the coefficient depends on how the relaxation time changes with energy, and not on its length. The second set of values has scattering in proportion to the density of states, which in doped crystals missed measurements by more, nearly always falling short, and sometimes had the wrong sign.", "The highest power factor is sought among the dopings of 10¹⁷ to 10²¹ per cm³ that give the coefficient the carriers' own sign, and leave the Fermi level within 0.5 eV of the gap.", "Doping only moves the Fermi level in the static crystal's bands, which is crude at 10²¹ per cm³. Phonon drag and polarons are left out, and whether the crystal can be so doped or so heated isn't calculated.", "The remaining notes are on the crystal's structure and ground state.", "The ground state's two gaps alone don't show whether spin–orbit coupling has inverted the bands.", "Without spin–orbit coupling, the gap in r²SCAN+rVV10 of a compound of Pb, Bi or Po can be far wider than the real one, as it is in PbTe and Bi₂Te₃.", "With spin–orbit coupling a gap in r²SCAN+rVV10 is usually too narrow, unless the bands are inverted, so it needn't be nearer the real one than the gap without."], "caution": "Some of these results are doubtful; see the notes after them.", "values": {"net_doping_per_cm3": [1e+18, 1e+19, 1e+20, 1e+21], "seebeck_coefficient_microvolt_per_K": {"300 K": [-526, -330, -150, -41], "600 K": [-497, -421, -231, -78], "900 K": [-91, -370, -280, -109]}, "seebeck_coefficient_with_scattering_by_density_of_states_microvolt_per_K": {"300 K": [-475, -279, -106, -26], "600 K": [-92, -357, -178, -50], "900 K": [215, -81, -222, -74]}, "seebeck_coefficient_by_axis_microvolt_per_K": {"a": {"300 K": [-526, -330, -151, -42], "600 K": [-524, -422, -232, -79], "900 K": [-168, -395, -281, -110]}, "c": {"300 K": [-520, -324, -145, -21], "600 K": [-210, -402, -216, -54], "900 K": [276, -96, -254, -92]}}, "conductivity_over_relaxation_time_1e18_per_ohm_m_s": {"300 K": [0.079, 0.78, 7.6, 61], "600 K": [0.087, 0.72, 7.1, 59], "900 K": [0.48, 0.81, 6.5, 56]}, "conductivity_over_relaxation_time_by_axis_1e18_per_ohm_m_s": {"a": {"300 K": [0.11, 1.1, 11, 87], "600 K": [0.12, 1.0, 9.9, 84], "900 K": [0.59, 1.1, 9.2, 80]}, "c": {"300 K": [0.017, 0.16, 1.6, 9.5], "600 K": [0.022, 0.14, 1.4, 8.8], "900 K": [0.25, 0.2, 1.2, 8.3]}}, "undoped_seebeck_coefficient_microvolt_per_K": {"300 K": null, "600 K": -18, "900 K": -28}, "undoped_seebeck_coefficient_with_scattering_by_density_of_states_microvolt_per_K": {"300 K": 731, "600 K": 352, "900 K": 235}, "undoped_seebeck_coefficient_by_axis_microvolt_per_K": {"a": {"300 K": null, "600 K": -109, "900 K": -108}, "c": {"300 K": 595, "600 K": 382, "900 K": 304}}, "undoped_conductivity_over_relaxation_time_1e18_per_ohm_m_s": {"300 K": 0.00012, "600 K": 0.05, "900 K": 0.48}, "undoped_conductivity_over_relaxation_time_by_axis_1e18_per_ohm_m_s": {"a": {"300 K": 0.00016, "600 K": 0.061, "900 K": 0.58}, "c": {"300 K": 5.8e-05, "600 K": 0.027, "900 K": 0.27}}, "undoped_carriers_of_each_sign_per_cm3": {"300 K": 680000000000000.0, "600 K": 3.1e+17, "900 K": 3.3e+18}, "fermi_level_above_the_conduction_band_bottom_eV": {"300 K": [-0.09, -0.03, 0.05, 0.24], "600 K": [-0.24, -0.12, 0.01, 0.23], "900 K": [-0.31, -0.23, -0.05, 0.22]}, "conductivity_mass_in_electron_masses": {"300 K": [0.36, 0.36, 0.37, 0.46], "600 K": [0.39, 0.39, 0.4, 0.48], "900 K": [0.42, 0.42, 0.43, 0.5]}, "seebeck_mass_in_electron_masses": {"300 K": [1.3, 1.3, 1.3, 1.4], "600 K": [1.3, 1.3, 1.3, 1.4], "900 K": [1.3, 1.3, 1.4, 1.3]}, "highest_power_factor_over_relaxation_time_1e10_W_per_m_K2_s": {"300 K": 17, "600 K": 45, "900 K": 74}, "doping_at_that_power_factor_per_cm3": {"300 K": 1e+20, "600 K": 3e+20, "900 K": 5e+20}, "seebeck_coefficient_at_that_power_factor_microvolt_per_K": {"300 K": -130, "600 K": -144, "900 K": -156}, "gap_of_these_bands_eV": 0.5}, "structure": {"cell": {"a": 4.864, "c": 8.247}, "sites": [["Ba", "1a", 0, 0, 0], ["Mg", "2d", "1/3", "2/3", 0.3778], ["Bi", "2d", "1/3", "2/3", 0.7357]], "relaxed_in": "r²SCAN+rVV10", "starting_structure": "a measured one from the Crystallography Open Database"}, "ground_state": {"method": "r²SCAN+rVV10", "program": "dft", "energy_above_hull_meV_per_atom": 0, "magnetic_order": "none"}, "notes_on_the_results": {"notes": ["The undoped crystal's own electrons and holes change the coefficient by 10 μV/K or more up to 10¹⁸ per cm³ at 600 K and up to 10¹⁹ at 900 K, and the second set's often at heavier doping and lower temperature too. Those values hang on the gap, and on giving electrons and holes the same relaxation time. r²SCAN usually makes a gap too narrow. HSE06 gives these bands a gap of 0.50 eV.", "The bands have a gap of 0.50 eV, against a gap of 1.09 eV without spin–orbit coupling.", "Within 0.3 eV of their bottom, the conduction bands have minima at M (3 valleys) and at Γ (one valley, 0.07 eV higher). Valleys with a barrier of under 15 meV between them count as one. Where two bands cross, the interpolation can make the crossing look like a valley.", "The sums count the calculated bands' states within 1.2 eV of the band edges, with BoltzTraP2's limit on the Fermi function's argument (fd._FD_XMAX) set to 60. For the second set, our script finds the mean squared velocity at each energy in bins of 0.005 meV, on up to eight randomly shifted k-meshes.", "BoltzTraP2 interpolated the bands from 1,496 k-points that symmetry leaves distinct, and misses further points near the edges by about 1 meV. The crystal's lattice planes lie up to 8.2 Å apart, so each k-point near a band edge was put on a line of 16 across the zone, at right angles to those planes. As a check, the sums were repeated with lines of half as many, and with a Fourier series that is smoother from one line to the next, each time with other random shifts. That changes the given tables of Seebeck coefficients and conductivities by 5% or less, with a coefficient's size taken as at least 86 μV/K and at most 500. Any that it changes by over 5%, or doesn't give, is null, as is an axis's coefficient wherever its conductivity is. So is any mass or power factor that rests on one, or itself changes by over 10%, or whose best doping isn't settled.", "The undoped values hang on the gap, and the coefficient above all on the assumption that electrons and holes have the same relaxation time. At 600 and 900 K the two sets disagree even in its sign, so the bands alone don't settle it. At 300 K they hold only for a perfect crystal, since a real one's defects can outnumber so few carriers."]}, "run_times": {"this_property": ["r²SCAN single point, 2 runs (5 atoms): 4 s (75 k-points) and 6 s (288 k-points) on 4 vCPUs (AMD EPYC).", "r²SCAN single point with band energies, 3 runs (5 atoms, 75 k-points): from 5 s (bands at 12 k-points) to 8 s (bands at 68 k-points) on 4 vCPUs (AMD EPYC), summing to 19 s.", "r²SCAN+SOC single point with band energies, 4 runs (5 atoms, 75 k-points): from 8 s (bands at 45 k-points) to 22 s (bands at 196 k-points) on 16 vCPUs (AMD EPYC), summing to 56 s.", "r²SCAN+SOC single point with band energies, 5 runs (5 atoms, 75 k-points, bands at 226 k-points): 50 s to 4.2 min each on 4 vCPUs (Intel Xeon), summing to 10 min.", "BoltzTraP2, band interpolation and Boltzmann transport, 3 runs (5 atoms, 5 bands): from 30 s to 81 s (both of those: 1,496 irreducible k-points) on 4 vCPUs (AMD EPYC), summing to 2.5 min.", "BoltzTraP2, band interpolation and search for valleys (5 atoms, 5 bands, 372 irreducible k-points): 14 s on 4 vCPUs (Intel Xeon).", "Together these used 69 vCPU-minutes."]}}